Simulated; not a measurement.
{"property": "formation energy and charge levels of a defect in a 2D semiconductor or insulator", "host": "monolayer ZrSe₂ (1T)", "formula": "ZrSe2", "defect": "Si on a site of Se", "symbol": "Si_Se", "series": ["Atoms on a site of Se, in monolayer ZrSe₂, with what is put in changing", "Monolayers with Si on the site of an anion, with the host changing"], "method": "Plane-wave PAW DFT in our DFT code, on a free-standing monolayer that repeats only in its plane, with no symmetry and no vibrations. r²SCAN+rVV10 made 95 rough relaxations in a cell of 36 sites at one k-point, from different sites, remade bonds, random moves and net spins, and from the lowest neutral shapes among 120 relaxations in the learned potential PET-MAD and in another. r²SCAN+rVV10 relaxed the lowest few at each charge in the main cell of 108 sites at Γ, and HSE06, which has no dispersion here, relaxed the lowest few of those, and each charge's shape at the next. r²SCAN+rVV10 also tried HSE06's lowest. rev-vdW-DF2 relaxed only r²SCAN+rVV10's lowest, or failing that HSE06's. Each of these three functionals has its own lattice, which is held. Forces were brought under 0.025 eV/Å. The charges from −2 to +2 were tried. The screened hybrid is a single point on HSE06's structure. It is r²SCAN with a share of exact exchange that follows the sheet's calculated screening, from 7% at short range to 100% at long range. Spin–orbit coupling is only in the values that name it, which are single points with any moment along the normal. Each listed charge's lowest state in the main cell was tested by our DFT code's search for lower electronic states. A charged cell is corrected to a lone defect by our own form of the dielectric-slab correction (after Komsa and others, Phys. Rev. X 4, 031044), with r²SCAN+rVV10's static polarisabilities and the far atoms' potentials.", "lab_check_and_known_error": "This kind missed its lab check for levels, sites and ionisation energies, and passed it for the type of doping. The levels were measured by tunnelling in Mo and W dichalcogenides on substrates, while these sheets are free, and are themselves uncertain by 0.1 to 0.35 eV. With spin–orbit shifts added, HSE06's one-electron levels missed 21 measured depths by 0.30 eV on average (14% of the gap, against a mark of 10%), mostly by being shallower, and ordered 87% of clearly different pairs rightly. Its charge transition levels missed 12 by 0.29 eV (15%), the screened hybrid's by 0.27 (14%), and both ordered only 55% rightly. HSE06 had the measured type of doping in 24 of 26 cases, and the site, shape or spin in 10 of 14, some of them measured on thicker crystals, and two hosts' ionisation energies missed by 3% on average. Before doubtful measurements were set aside those were 25 of 29, 10 of 15 and, for three hosts, 6%. No formation energy was checked against a measurement. In r²SCAN+rVV10, and mostly in Mo and W dichalcogenides, a cell about twice as large moved formation energies and levels by 0.02 eV on average (under 1% of the mean energy or gap), though a shallow carrier's can move by 0.2. In that functional VASP repeated 49 formation energies to 0.02 eV on average (0.7% of their mean size), and 99 levels to under 0.01 eV (0.3% of the gap). In 59 cases from across this kind, a search with three times the starts found an HSE06 state that was over 0.1 eV lower (4% of a typical gap) at 10 of 195 charges, by up to 0.85 eV, though at none in a Mo or W dichalcogenide.", "definitions": "A defect counts as named while its guests stay near their sites and no other atom leaves its own by most of a bond. Other defects of the same atoms, such as swaps, weren't searched in full. Charge transition levels are thermodynamic, between the lowest shapes and spins found at each charge, and include the weakly screened energy of charging a sheet in vacuum. Of the band gaps, only the screened hybrid's and G₀W₀'s have that energy too, so a level just beyond another method's edge (a negative depth) can be inside a free sheet's gap. The screened hybrid's depths can be a few tenths of an eV too large, as its gap is mostly wider than G₀W₀'s and lacks spin–orbit coupling. A substrate or a dielectric would narrow the gap, and make donors and acceptors shallower. A carrier spreads over the cell if its mean weight on the outer half of the atoms is over 60% of that on all. A charge that is only such a carrier isn't counted, and a method that doesn't hold a charge has no value for its levels. A defect that is positive at mid-gap acts as a donor, and one that is negative as an acceptor, while a neutral one may still be a deep trap. There two charges are given where a level lies within 0.1 eV, and a neutral defect's spread carrier counts as given up. The screening length is 2π times the in-plane polarisability. One-electron levels are Kohn–Sham eigenvalues above that method's valence band, aligned by the far atoms with no charge correction. They're among the ten bands on either side of the last filled one, less those that spread over the cell. Without spin or spin–orbit coupling each holds two electrons. HSE06's solid reservoirs have r²SCAN+rVV10's cells, which are scaled to its own minimum unless they hold layers, chains or molecules. In a limit that is rich in one of the host's elements, the monolayer sets the other's, and no further compound is considered. A method in which the monolayer is unstable against its elements has no such limits. Heights count from the bent sheet, and nearest atoms are in Å from the defect's middle, with z along the normal. Moments are Hirshfeld's. A small v is a vacancy.", "notes": ["Si_Se(+2) is counted, in r²SCAN+rVV10 and the runs that start from it, with another shape. There: One Si lies 0.48 Å beyond the sheet's outer plane of atoms, with 2 Se at 2.44 Å and 1 Zr at 2.76 Å. A site of Se is empty, and around it Zr–Zr is 4.17 (×2) and 4.22 Å, against 3.79 Å in the perfect sheet. The sheet bends by 0.5 Å across the cell.", "Si_Se(+1) is counted, in r²SCAN+rVV10 and the runs that start from it, with another shape. There: One Si lies 0.50 Å beyond the sheet's outer plane of atoms, with 2 Se at 2.44 Å and 1 Zr at 2.75 Å. A site of Se is empty, and around it Zr–Zr is 4.18 (×2) and 4.23 Å, against 3.79 Å in the perfect sheet. The sheet bends by 0.4 Å across the cell.", "Si_Se(0) is counted, in r²SCAN+rVV10 and the runs that start from it, with a net spin of 2 μB and another shape. There: One Si lies 0.70 Å inwards and 1.22 Å sideways from a site of Se, with 2 Se at 2.40 and 2.45 Å and 3 Zr at 2.59, 2.71 and 3.37 Å. From it, that site's other neighbours are 1 Zr at 3.73 Å. The sheet bends by 0.3 Å across the cell.", "The charge +3 wasn't tried, and may be stable too.", "In the screened hybrid the charge +1 is stable over less than 0.15 eV, which is within the method's error.", "In the screened hybrid the charge -1 is stable over less than 0.15 eV, which is within the method's error.", "In HSE06 the charge -2 is stable over less than 0.15 eV, which is within the method's error."], "host_values": {"lattice_constants_Å": {"HSE06": [3.792], "r²SCAN+rVV10": [3.793], "rev-vdW-DF2": [3.777]}, "bonds_in_HSE06_Å": {"Zr–Se": [2.69]}, "band_gap_eV": {"HSE06": 1.21, "screened hybrid": 1.82, "r²SCAN+rVV10": 0.84, "rev-vdW-DF2": 0.46, "r²SCAN+rVV10 with spin–orbit coupling": 0.69, "G₀W₀ from r²SCAN, on HSE06's structure": 1.74}, "valence_band_from_the_vacuum_eV": {"HSE06": -6.18, "screened hybrid": -6.5, "r²SCAN+rVV10": -5.99, "rev-vdW-DF2": -5.76, "r²SCAN+rVV10 with spin–orbit coupling": -5.83}, "static_screening_length_in_r²SCAN+rVV10_Å": 169.1, "carriers_trapped_by_the_perfect_sheet": {"about": "In the same cells and methods, the sheet with no defect was searched for a pair of holes or of electrons that traps itself, from joined atoms and broken bonds, and in HSE06 for a single carrier, from a few distortions. A positive depth means that they are lower trapped than in the band, and a negative one that the state is metastable. No barrier to trapping was calculated, and none of this was checked against a measurement.", "states": [{"carriers": "two holes", "structure_in_HSE06": "Of the host's atoms, these have drawn together: Se–Se from 3.79 to 2.39 Å. Of the host's atoms, these have drawn apart: Se–Zr from 2.69 to 3.69 Å (×2). The sheet bends by 0.3 Å across the cell.", "transition": "(+2/0)", "above_the_valence_band_eV": {"HSE06": -0.48, "screened hybrid": -0.25, "r²SCAN+rVV10": -0.73}}]}, "formation_energy_eV_per_formula_unit": {"HSE06": -4.71, "r²SCAN+rVV10": -4.49, "rev-vdW-DF2": -3.9}}, "formation_energy_when_neutral_eV": {"caution": "Some of these results are doubtful; see the notes after them.", "from diamond-structure Si and solid Se (P3_121)": {"HSE06": 4.38, "r²SCAN+rVV10": 4.39, "rev-vdW-DF2": 3.56}, "on the two limits": "They are lower bounds, since a guest's own compounds with the host's elements may form first, which can raise them by several eV.", "Zr-rich, with Si from diamond-structure Si": {"HSE06": 2.03, "r²SCAN+rVV10": 2.14, "rev-vdW-DF2": 1.61}, "Se-rich, with Si from diamond-structure Si": {"HSE06": 4.38, "r²SCAN+rVV10": 4.39, "rev-vdW-DF2": 3.56}, "notes_on_the_results": {"caution": ["The defect overlaps its images, so this value depends on the cell's size. In r²SCAN+rVV10 it moves by +0.30 eV from Γ to the zone's boundary. In r²SCAN+rVV10 and rev-vdW-DF2 a carrier spreads over the cell, unlike in HSE06. At the charge 0, r²SCAN+rVV10 has another shape or spin than HSE06, and rev-vdW-DF2 starts from that."]}}, "charge_with_the_Fermi_level_at_mid_gap": {"HSE06": "+2", "screened hybrid": "+2", "r²SCAN+rVV10": "+2 or +1", "rev-vdW-DF2": "+1"}, "charges_stable_within_the_gap": {"HSE06": [2, 1, 0, -2], "screened hybrid": [2, 1, 0, -1, -2]}, "charge_transition_levels": [{"transition": "(+2/+1)", "caution": "Some of these results are doubtful; see the notes after them.", "from_the_vacuum_eV": {"HSE06": -5.42, "screened hybrid": -5.44, "r²SCAN+rVV10": -5.54, "rev-vdW-DF2": -5.69, "r²SCAN+rVV10 with spin–orbit coupling": -5.53}, "above_the_valence_band_eV": {"HSE06": 0.76, "screened hybrid": 1.06, "r²SCAN+rVV10": 0.45, "rev-vdW-DF2": 0.07, "r²SCAN+rVV10 with spin–orbit coupling": 0.3}, "below_the_conduction_band_eV": {"HSE06": 0.44, "screened hybrid": 0.76, "r²SCAN+rVV10": 0.39, "rev-vdW-DF2": 0.39, "r²SCAN+rVV10 with spin–orbit coupling": 0.39}, "notes_on_the_results": {"caution": ["A carrier spreads over the cell, so this is a shallow, band-like level whose depth is mostly set by the cell's size, above all in the screened hybrid. In r²SCAN+rVV10 it moves by +0.05 eV from Γ to the zone's boundary. At the charge +2, r²SCAN+rVV10 has another shape or spin than HSE06, and rev-vdW-DF2 starts from that. At the charge +1, r²SCAN+rVV10 has another shape or spin than HSE06, and rev-vdW-DF2 starts from that."]}}, {"transition": "(+1/0)", "caution": "Some of these results are doubtful; see the notes after them.", "from_the_vacuum_eV": {"HSE06": -5.25, "screened hybrid": -5.38, "r²SCAN+rVV10": -5.29, "rev-vdW-DF2": -5.42, "r²SCAN+rVV10 with spin–orbit coupling": -5.29}, "above_the_valence_band_eV": {"HSE06": 0.93, "screened hybrid": 1.12, "r²SCAN+rVV10": 0.7, "rev-vdW-DF2": 0.34, "r²SCAN+rVV10 with spin–orbit coupling": 0.54}, "below_the_conduction_band_eV": {"HSE06": 0.28, "screened hybrid": 0.71, "r²SCAN+rVV10": 0.15, "rev-vdW-DF2": 0.11, "r²SCAN+rVV10 with spin–orbit coupling": 0.15}, "notes_on_the_results": {"caution": ["A carrier spreads over the cell at one of the two charges, so this value depends on the cell's size. In r²SCAN+rVV10 it moves by +0.06 eV from Γ to the zone's boundary. At the charge +1, r²SCAN+rVV10 has another shape or spin than HSE06, and rev-vdW-DF2 starts from that. At the charge 0, r²SCAN+rVV10 has another shape or spin than HSE06, and rev-vdW-DF2 starts from that."]}}, {"transition": "(0/-1)", "caution": "Some of these results are doubtful; see the notes after them.", "from_the_vacuum_eV": {"HSE06": -5.09, "screened hybrid": -5.23, "r²SCAN+rVV10": -5.2, "rev-vdW-DF2": -4.93, "r²SCAN+rVV10 with spin–orbit coupling": -5.2}, "above_the_valence_band_eV": {"HSE06": 1.09, "screened hybrid": 1.26, "r²SCAN+rVV10": 0.79, "rev-vdW-DF2": 0.83, "r²SCAN+rVV10 with spin–orbit coupling": 0.63}, "below_the_conduction_band_eV": {"HSE06": 0.11, "screened hybrid": 0.56, "r²SCAN+rVV10": 0.05, "rev-vdW-DF2": -0.37, "r²SCAN+rVV10 with spin–orbit coupling": 0.06}, "notes_on_the_results": {"caution": ["The defect overlaps its images, so this value depends on the cell's size. In r²SCAN+rVV10 it moves by -0.30 eV from Γ to the zone's boundary. In r²SCAN+rVV10, rev-vdW-DF2 and r²SCAN+rVV10 with spin–orbit coupling a carrier spreads over the cell, unlike in HSE06. At the charge 0, r²SCAN+rVV10 has another shape or spin than HSE06, and rev-vdW-DF2 starts from that. In HSE06 the charge -1 is never the lowest (negative U)."]}}, {"transition": "(-1/-2)", "from_the_vacuum_eV": {"HSE06": -5.13, "screened hybrid": -5.16, "r²SCAN+rVV10": -5.15, "rev-vdW-DF2": -5.15, "r²SCAN+rVV10 with spin–orbit coupling": -5.14}, "above_the_valence_band_eV": {"HSE06": 1.05, "screened hybrid": 1.34, "r²SCAN+rVV10": 0.84, "rev-vdW-DF2": 0.61, "r²SCAN+rVV10 with spin–orbit coupling": 0.7}, "below_the_conduction_band_eV": {"HSE06": 0.15, "screened hybrid": 0.48, "r²SCAN+rVV10": 0.0, "rev-vdW-DF2": -0.15, "r²SCAN+rVV10 with spin–orbit coupling": -0.01}, "notes_on_the_results": {"caution": ["In HSE06 the charge -1 is never the lowest (negative U)."]}}, {"transition": "(0/-2)", "caution": "Some of these results are doubtful; see the notes after them.", "from_the_vacuum_eV": {"HSE06": -5.11, "screened hybrid": -5.2, "r²SCAN+rVV10": -5.17, "rev-vdW-DF2": -5.04, "r²SCAN+rVV10 with spin–orbit coupling": -5.17}, "above_the_valence_band_eV": {"HSE06": 1.07, "screened hybrid": 1.3, "r²SCAN+rVV10": 0.82, "rev-vdW-DF2": 0.72, "r²SCAN+rVV10 with spin–orbit coupling": 0.66}, "below_the_conduction_band_eV": {"HSE06": 0.13, "screened hybrid": 0.52, "r²SCAN+rVV10": 0.03, "rev-vdW-DF2": -0.26, "r²SCAN+rVV10 with spin–orbit coupling": 0.03}, "notes_on_the_results": {"caution": ["The defect overlaps its images, so this value depends on the cell's size. In r²SCAN+rVV10 it moves by -0.14 eV from Γ to the zone's boundary. In r²SCAN+rVV10, rev-vdW-DF2 and r²SCAN+rVV10 with spin–orbit coupling a carrier spreads over the cell, unlike in HSE06. At the charge 0, r²SCAN+rVV10 has another shape or spin than HSE06, and rev-vdW-DF2 starts from that."]}}], "agreement_of_the_methods": "HSE06, r²SCAN+rVV10 and rev-vdW-DF2 agree on the sign of the formation energy from the elements, and span 0.83 eV, or 19% of the largest. HSE06, screened hybrid, r²SCAN+rVV10 and rev-vdW-DF2 disagree on its charge at mid-gap, though a level lies close to there. From the vacuum, the 4 functionals' (+2/+1) levels span 0.27 eV, or 22% of HSE06's gap. From the vacuum, the 4 functionals' (+1/0) levels span 0.17 eV, or 14% of HSE06's gap. From the vacuum, the 4 functionals' (0/-1) levels span 0.30 eV, or 25% of HSE06's gap. From the vacuum, the 4 functionals' (-1/-2) levels span 0.03 eV, or 2% of HSE06's gap. From the vacuum, the 4 functionals' (0/-2) levels span 0.16 eV, or 13% of HSE06's gap.", "states": [{"charge": 2, "method": "HSE06", "net_spin_μB": 0, "structure": "One Si lies 0.70 Å inwards and 1.23 Å sideways from a site of Se, with 2 Se at 2.39 and 2.44 Å and 3 Zr at 2.58, 2.72 and 3.36 Å. From it, that site's other neighbours are 1 Zr at 3.76 Å. The sheet bends by 0.4 Å across the cell.", "Bader_charges_e": ["Si +0.22"], "one_electron_levels_in_the_gap_eV": {"HSE06": [], "r²SCAN+rVV10 with spin–orbit coupling": ["0.17 (×2): filled"]}, "charge_correction_eV": 1.67, "nearest_atoms": ["Si -0.19 0.59 0.62", "Se -1.63 2.39 1.27", "Se 0.25 1.51 -1.60", "Zr -2.18 0.35 -1.00", "Zr 2.45 0.63 -0.04", "Zr 0.15 -3.01 -0.41", "Se 2.16 2.79 1.52", "Zr 0.26 3.84 -0.09", "Se -3.54 -0.58 0.99", "Se 1.92 -3.78 1.42", "Se -1.74 -3.73 1.24", "Se 2.08 -1.56 -1.53", "Se 4.01 -0.58 1.59", "Se -1.71 -1.92 -2.09"], "next_states_found": [{"higher_by_eV": {"HSE06": 0.03}, "net_spin_μB": 0, "structure": "One Si lies 0.50 Å beyond the sheet's outer plane of atoms, with 2 Se at 2.44 Å and 1 Zr at 2.76 Å. A site of Se is empty, and around it Zr–Zr is 4.17 (×2) and 4.23 Å, against 3.79 Å in the perfect sheet. The sheet bends by 0.4 Å across the cell."}, {"higher_by_eV": {"HSE06": 0.08}, "net_spin_μB": 0, "structure": "One Si lies 0.54 Å beyond the sheet's outer plane of atoms, bridging two atoms, with 2 Se at 2.45 Å and 2 Zr at 3.09 Å. A site of Se is empty, and around it Zr–Zr is 3.90 and 4.17 (×2) Å, against 3.79 Å in the perfect sheet. The sheet bends by 0.3 Å across the cell."}]}, {"charge": 1, "method": "HSE06", "net_spin_μB": 1, "structure": "One Si lies 0.70 Å inwards and 1.23 Å sideways from a site of Se, with 2 Se at 2.40 and 2.44 Å and 3 Zr at 2.58, 2.71 and 3.37 Å. From it, that site's other neighbours are 1 Zr at 3.75 Å. The sheet bends by 0.4 Å across the cell.", "Bader_charges_e": ["Si +0.21"], "electrons_spread_over_the_cell": 1, "one_electron_levels_in_the_gap_eV": {"HSE06": [], "r²SCAN+rVV10 with spin–orbit coupling": ["0.13 (×2): filled"]}, "charge_correction_eV": 0.46, "nearest_atoms": ["Si -0.18 0.59 0.65", "Se -1.64 2.38 1.29", "Se 0.25 1.51 -1.56", "Zr -2.19 0.35 -0.95", "Zr 2.45 0.65 0.00", "Zr 0.15 -3.01 -0.37", "Se 2.17 2.81 1.55", "Zr 0.26 3.84 -0.07", "Se -3.57 -0.58 1.03", "Se 1.92 -3.78 1.45", "Se -1.75 -3.74 1.27", "Se 2.07 -1.55 -1.49", "Se 4.02 -0.58 1.62", "Se -1.72 -1.91 -2.05"], "next_states_found": [{"higher_by_eV": {"HSE06": 0.05}, "net_spin_μB": 1, "structure": "One Si lies 0.50 Å beyond the sheet's outer plane of atoms, with 2 Se at 2.44 Å and 1 Zr at 2.75 Å. A site of Se is empty, and around it Zr–Zr is 4.19 (×2) and 4.25 Å, against 3.79 Å in the perfect sheet. The sheet bends by 0.4 Å across the cell."}, {"higher_by_eV": {"HSE06": 0.37}, "net_spin_μB": 1, "structure": "One Si lies 0.09 Å inwards and 0.53 Å sideways from a site of Se, with 1 Se at 2.34 Å and 3 Zr at 2.77, 2.81 and 2.88 Å. Of the host's atoms, these have drawn apart: Se–Zr from 2.69 to 3.83 Å. The sheet bends by 0.3 Å across the cell."}]}, {"charge": 0, "method": "HSE06", "net_spin_μB": 0, "structure": "One Se lies 0.22 Å outwards and 1.08 Å sideways from a site of Se, with 1 Si at 2.36 Å and 2 Zr at 2.69 and 2.82 Å. From it, that site's other neighbours are 1 Zr at 3.99 Å. One Si lies 0.38 Å sideways from a site of Se, with 1 Se at 2.36 Å and 3 Zr at 2.60, 2.72 and 2.83 Å. Those two sites are 3.79 Å apart, in one plane of atoms. The sheet bends by 0.3 Å across the cell.", "Bader_charges_e": ["Se -1.05", "Si -0.39"], "one_electron_levels_in_the_gap_eV": {"HSE06": ["0.08: filled, 48% on Se, 27% on Zr, 26% on Si", "0.25: filled, 40% on Se, 31% on Zr, 30% on Si"], "r²SCAN+rVV10 with spin–orbit coupling": []}, "nearest_atoms": ["Se -0.62 -1.00 1.58", "Si 0.62 1.00 1.36", "Zr 2.53 2.23 0.11", "Zr 0.93 -0.83 -0.62", "Zr -2.89 -0.74 -0.07", "Zr -1.08 2.46 -0.37", "Zr -1.01 -4.46 -0.37", "Se -2.93 1.49 1.39", "Se 2.69 -2.03 1.21", "Se -4.69 -1.91 1.55", "Se -2.77 -5.22 1.48", "Se 2.61 4.52 1.61", "Se 4.58 1.15 1.56", "Se -1.19 0.22 -1.91", "Se 0.85 -5.21 1.32", "Se -2.90 -3.01 -1.53", "Se -1.13 4.54 1.37", "Se 0.93 3.54 -1.65", "Se 2.90 0.36 -1.79", "Se 0.79 -3.19 -1.88"], "next_states_found": [{"higher_by_eV": {"HSE06": 0.07}, "net_spin_μB": 2, "structure": "One Si lies 0.71 Å inwards and 1.21 Å sideways from a site of Se, with 2 Se at 2.41 and 2.44 Å and 3 Zr at 2.58, 2.71 and 3.36 Å. From it, that site's other neighbours are 1 Zr at 3.71 Å. The sheet bends by 0.3 Å across the cell."}, {"higher_by_eV": {"HSE06": 0.29}, "net_spin_μB": 2, "structure": "One Si lies 0.05 Å inwards and 0.11 Å sideways from a site of Se, with 3 Zr at 2.73 (×2) and 2.75 Å. The sheet bends by 0.1 Å across the cell."}]}, {"charge": -1, "method": "HSE06", "net_spin_μB": 1, "structure": "One Si lies on a site of Se, with 3 Zr at 2.55 and 2.69 (×2) Å.", "largest_moments_μB": ["Si 0.46", "Zr 0.17", "Zr 0.05", "Zr 0.05"], "Bader_charges_e": ["Si -0.86"], "one_electron_levels_in_the_gap_eV": {"HSE06": ["0.19 (×2): up, filled, 62% on Se, 20% on Zr, 18% on Si", "0.24: down, filled, 43% on Se, 29% on Si, 28% on Zr", "0.28: down, filled, 52% on Se, 25% on Zr, 23% on Si", "1.04: down, empty, 45% on Zr, 31% on Se, 24% on Si"], "r²SCAN+rVV10 with spin–orbit coupling": ["0.06: filled", "0.16: filled", "0.52: empty"]}, "charge_correction_eV": 0.4, "nearest_atoms": ["Si 0.00 0.00 1.52", "Zr 0.00 -2.10 0.08", "Zr 1.86 1.03 -0.12", "Zr -1.86 1.03 -0.11", "Se 1.87 3.20 1.50", "Se -1.87 3.20 1.50", "Se 1.93 -3.30 1.61", "Se -1.94 -3.30 1.61", "Se 3.80 -0.01 1.51", "Se -3.81 -0.01 1.51", "Se 1.90 -1.19 -1.59", "Se -1.91 -1.19 -1.59", "Se 0.00 2.20 -1.69"]}, {"charge": -2, "method": "HSE06", "net_spin_μB": 0, "structure": "One Si lies on a site of Se, with 3 Zr at 2.56 Å.", "Bader_charges_e": ["Si -1.06"], "one_electron_levels_in_the_gap_eV": {"HSE06": ["0.19: filled, 36% on Zr, 34% on Si, 31% on Se", "0.27 (×2): filled, 46% on Se, 28% on Zr, 26% on Si"], "r²SCAN+rVV10 with spin–orbit coupling": ["0.01 (×2): filled", "0.09 (×2): filled", "0.18 (×2): filled"]}, "charge_correction_eV": 1.65, "nearest_atoms": ["Si 0.00 0.00 1.62", "Zr -1.79 1.04 0.11", "Zr 1.79 1.04 0.11", "Zr 0.00 -2.06 0.10", "Se 0.00 2.23 -1.53", "Se 1.93 -1.11 -1.54", "Se -1.93 -1.11 -1.54", "Se 1.92 -3.31 1.61", "Se -1.93 -3.31 1.61", "Se -1.91 3.33 1.61", "Se 3.83 -0.01 1.61", "Se 1.91 3.33 1.61", "Se -3.83 -0.01 1.61"]}], "lowest_neutral_shapes_of_the_search": [{"method": "r²SCAN+rVV10, roughly, in the small cell", "above_the_lowest_eV": 0.0, "net_spin_μB": 2, "structure": "One Si lies 0.09 Å sideways from a site of Se, with 3 Zr at 2.75 Å."}, {"method": "r²SCAN+rVV10, roughly, in the small cell", "above_the_lowest_eV": 0.01, "net_spin_μB": 0, "structure": "One Se lies 0.24 Å outwards and 1.06 Å sideways from a site of Se, with 1 Si at 2.38 Å and 2 Zr at 2.70 and 2.84 Å. From it, that site's other neighbours are 1 Zr at 3.92 Å. One Si lies 0.37 Å sideways from a site of Se, with 1 Se at 2.38 Å and 3 Zr at 2.67, 2.73 and 2.83 Å. Those two sites are 3.80 Å apart, in one plane of atoms. The sheet bends by 0.1 Å across the cell."}, {"method": "r²SCAN+rVV10, roughly, in the small cell", "above_the_lowest_eV": 0.08, "net_spin_μB": 0, "structure": "One Si lies 0.51 Å inwards and 0.49 Å sideways from a site of Se, with 1 Se at 2.59 Å and 3 Zr at 2.59 (×2) and 2.84 Å."}, {"method": "r²SCAN+rVV10, roughly, in the small cell", "above_the_lowest_eV": 0.28, "net_spin_μB": 0, "structure": "One Si lies 0.69 Å inwards and 1.24 Å sideways from a site of Se, with 2 Se at 2.40 and 2.45 Å and 3 Zr at 2.59, 2.72 and 3.37 Å. From it, that site's other neighbours are 1 Zr at 3.70 Å. The sheet bends by 0.2 Å across the cell."}], "run_times": ["r²SCAN+rVV10 single point in our DFT code (36 atoms): 15 s on 4 vCPUs (AMD EPYC).", "r²SCAN+rVV10 rough relaxations of the search, up to eight in turn, in our DFT code, 17 runs (36 atoms): 34 to 852 s each on 4 vCPUs (AMD EPYC 9755).", "relaxations with a learned potential, and not DFT (36 atoms): 6 s on one shared H100.", "relaxations with the learned potential PET-MAD, and not DFT (36 atoms): 43 s on 16 vCPUs (Intel Xeon).", "r²SCAN+rVV10 single point in our DFT code, 7 runs (108 atoms): 42 to 213 s each on 16 vCPUs (AMD EPYC, AMD EPYC 9755, Intel Xeon 6975P-C).", "r²SCAN+rVV10 relaxation in our DFT code, 17 runs (108 atoms): 172 to 1,178 s each on 16 vCPUs (AMD EPYC 9755, Intel Xeon 6975P-C).", "HSE06 single point in our DFT code (108 atoms): 16 s on one H200.", "HSE06 relaxation in our DFT code, 19 runs (108 atoms): 14 to 41 s each on one H100.", "HSE06 search for a lower electronic state in our DFT code, 8 runs (108 atoms): 41 to 58 s each on one H100.", "r²SCAN+rVV10 search for a lower electronic state in our DFT code, 8 runs (108 atoms): 478 to 897 s each on 16 vCPUs (AMD EPYC 9755, Intel Xeon 6975P-C).", "screened hybrid single point in our DFT code (108 atoms): 32 s on one H200.", "screened hybrid single point with a search for a lower electronic state in our DFT code, 5 runs (108 atoms): 52 to 158 s each on one H100.", "rev-vdW-DF2 single point in our DFT code (108 atoms): 57 s on 16 vCPUs (AMD EPYC).", "rev-vdW-DF2 relaxation with a search for a lower electronic state in our DFT code, 5 runs (108 atoms): 127 to 433 s each on 16 vCPUs (AMD EPYC 9755, Intel Xeon 6975P-C).", "r²SCAN+rVV10 spin–orbit single point in our DFT code (108 atoms): 15 s on one H200.", "r²SCAN+rVV10 spin–orbit single point with a search for a lower electronic state in our DFT code, 5 runs (108 atoms): 23 to 47 s each on one H100."]}